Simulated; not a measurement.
{"formula": "Li3(NH2)2I", "space_group": "Cmc2_1", "property": "orbital make-up of the electronic states", "method": {"name": "r²SCAN, with Löwdin's projections of the states", "program": "our DFT code", "known_error": "In our tests on 61 crystals, our DFT code and VASP agreed within 0.05 eV on a centre and 1 point on a share nine times in ten, but another choice of orbitals often changes a share by 10 to 60% of itself, and typically moves a centre by 0.1 eV, or by 0.3 for an early metal's d and 0.7 for a metal's p."}, "notes": ["Our DFT code projects the states on free atoms' orbitals, made orthogonal by Löwdin's method, and our own script averages over energy, so counts and shares are approximate.", "A shell's centre is the mean energy of the middle 80% of its filled states, over all its element's atoms, and its marks are the means around their 10% and 90% points. Its count includes its share of the bonds, so a formally empty shell has one too.", "What a shell has below the lowest energy that is counted, as in the 2s bands of N, O and F, is left out, so its count can be short.", "Energies are from the valence-band top, and states are counted down to −12 eV. A shell may have gaps between its marks, so its centre is a mean and needn't be a level. Weight in a distant band can pull a mark far out, and the centre too.", "The shares of the highest filled and the lowest empty state are means over any states that are degenerate with them. Those within 0.3 eV can differ, since a flatter band nearby can outweigh that state.", "These states are calculated without spin–orbit coupling, which would split I 5p.", "The remaining notes are on the crystal's structure and ground state.", "The gap in r²SCAN is typically 20 to 30% too narrow, by our tests."], "caution": "Some of these results are doubtful; see the notes after them.", "structure": {"cell": {"a": 7.175, "b": 12.222, "c": 11.476}, "sites": [["Li", "4a", 0, 0.0595, 0], ["Li", "4a", 0, 0.1403, 0.1838], ["Li", "8b", 0.1581, 0.0458, 0.7345], ["Li", "8b", 0.2294, 0.3988, 0.0674], ["N", "4a", 0, 0.0365, 0.3487], ["N", "4a", 0, 0.1497, 0.6316], ["N", "8b", 0.2302, 0.0641, 0.1045], ["H", "4a", 0, 0.1732, 0.546], ["H", "4a", 0, 0.2237, 0.6724], ["H", "8b", 0.1105, 0.0865, 0.3669], ["H", "8b", 0.1836, 0.4021, 0.6655], ["H", "8b", 0.2034, 0.4088, 0.5311], ["I", "4a", 0, 0.3084, 0.907], ["I", "4a", 0, 0.35, 0.2855]], "relaxed_in": "r²SCAN", "starting_structure": "a calculated one from the Materials Project"}, "values": {"filled_shells": {"N 2p": {"electrons_per_atom": 4.6, "centre_eV": -2.58, "lower_mark_eV": -5.7, "upper_mark_eV": -0.2}, "H 1s": {"electrons_per_atom": 0.4, "centre_eV": -5.34, "lower_mark_eV": -6.2, "upper_mark_eV": -2.9}, "I 5p": {"electrons_per_atom": 5.6, "centre_eV": -1.29, "lower_mark_eV": -2.0, "upper_mark_eV": -0.5}}, "shares_within_0.3_eV_of_the_valence_band_top_percent": {"N 2p": 77, "I 5p": 19, "the rest": 4}, "shares_within_0.3_eV_of_the_conduction_band_bottom_percent": {"H 1s": 10, "N 2p": 3, "I 5p": 1, "the rest": 85}, "shares_of_the_highest_filled_state_percent": {"N 2p": 94, "I 5p": 3, "the rest": 3}, "shares_of_the_lowest_empty_state_percent": {"H 1s": 10, "N 2p": 2, "the rest": 88}}, "ground_state": {"method": "r²SCAN", "program": "our DFT code", "energy_above_hull_meV_per_atom": 29, "magnetic_order": "none"}, "notes_on_the_results": {"notes": ["The rest of the states lies in shells that aren't named, such as most elements' outer s, or in no orbital, as between the atoms. At the conduction-band bottom it is so large that the named shells are a poor description. Most metals' empty p shells aren't projected on, so their neighbours' counts and shares take in part of that weight.", "The remaining notes are on the crystal's structure and ground state.", "The crystal's relaxation moved far from the starting structure.", "The competing phase LiI in space group P6_3mc has its ions in tetrahedra, and isn't the usual form, which is rock salt."]}, "run_times": {"this_property": ["Our DFT code, r²SCAN single point with density of states (40 atoms, 48 k-points, 405-point k-mesh for the density of states): 2.0 min on 16 vCPUs (Intel Xeon)."]}}